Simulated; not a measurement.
{"material": "Sn(100) on ZrO₂(210) (polar orthorhombic hafnia structure)", "family": "metal films on oxides and halides", "design": {"metal": "Sn(100)", "substrate": "o-ZrO2(210)"}, "interface": "Sn(100) on ZrO₂(210) (polar orthorhombic hafnia structure)", "metal_structure": "β-tin", "model": "A clean film on a clean face, at 0 K. It is strained to a common cell with at least six of its atoms to a layer, and never to a smaller one or a multiple of that, even where the two lattices match, so it usually meets the face at many different sites. The work of adhesion is the work to part them, or twice the metal's surface energy if that is less. The contact angle follows from it by the Young–Dupré equation.", "method": "r²SCAN+rVV10 with PAW at 450 eV, in the DFT code. The learned potential PET-MAD searched for the face's reconstruction and the film's placing, and DFT relaxed the lowest that it found, with the ceramic's lower half held and the film's outer layers rigid. There is no dipole correction. Each material's crystal and surface energy, and an insulator's band edges, were calculated once beforehand, and aren't among this design's timed runs.", "check_against_measurements": {"summary": "The work of adhesion was compared with published wetting, mostly read at second hand (Harding 1970, Ogino 1973, Li 1992, Gladkikh 2015, and others). Nearly all is of liquid drops, whose works were divided by 0.78, the median ratio of the liquids' measured tensions to the calculated surface energies. On 46 pairs, changes were 0.73 J/m² off, against 0.84 for predicting none, but changes of substrate alone were no better than predicting none, and Fe, Co and Ni on silica came out about 1 J/m² too low. So the least change is supported only for a change of metal. A single contact angle, fitted to all pairs, does better, at 0.60. Pairs that reacted in the laboratory were left out, though some are allowed here, such as Ti on MgO. The angle was not scored, and the height and the barrier are unchecked. Three pairs that were found later, on Y₂O₃ and BaTiO₃, were missed by 0.4 to 0.6 J/m², and leave those figures nearly as they are. Only 16 of the listed crystals were compared, so the rest are unchecked, as are films of Sb, Bi and compounds.", "properties": {"work of adhesion": {"bar": "missed, with an error in a change of 0.73 J/m² where at most 0.45 was allowed, and 73% of signs right where 80% were needed", "least_change_taken_as_resolved": "0.8 J/m²"}}, "failed": {"a work of adhesion's change between two substrates": "an error in a change of 0.68 J/m², against a bar of 0.45 and 0.60 for predicting no change"}}, "warnings": ["To fit the cell, the film is strained by over 7% in one direction, far more than a thick film would hold. The work to part is that strained film's, while the metal's surface energy, which sets the contact angle and caps the work of adhesion, is the unstrained one."], "work_of_adhesion_J_per_m2": 0.72, "work_to_part_J_per_m2": 0.72, "work_to_part_before_sides_relax_J_per_m2": 1.0, "work_to_part_by_PET_MAD_J_per_m2": 0.51, "given_back_as_sides_relax_J_per_m2": {"film": 0.08, "ceramic": 0.19}, "contact_angle_degrees": 78, "metal_surface_energy_J_per_m2": 0.59, "ceramic_surface_energy_mean_of_both_faces_J_per_m2": 1.75, "first_layer_above_highest_ceramic_atom_angstrom": 2.17, "first_layer_to_nearest_ceramic_atom": {"Sn–O": {"least_angstrom": 2.19, "mean_angstrom": 2.99, "film_atoms": 12, "film_atoms_near_the_least": 4, "near_means_within_angstrom": 0.35}, "Sn–Zr": {"least_angstrom": 3.12, "mean_angstrom": 3.48, "film_atoms": 12, "film_atoms_near_the_least": 4, "near_means_within_angstrom": 0.35}}, "in_the_top_angstrom_of_a_cell_of_the_bare_face": "4 O and 2 Zr", "area_angstrom2": 116.1, "film_principal_strains": [0.0743, -0.0274], "angle_as_laid_between_film_shortest_in_plane_bond_and_face_shortest_repeat_degrees": 73.5, "k_mesh": [3, 2, 1], "electron_barrier_with_HSE06_edges_eV": 1.87, "ceramic_HSE06_gap_on_its_mesh_eV": 5.52, "barrier_range_over_the_middle_atoms_eV": 0.73, "barrier_definition": "The bulk's HSE06 conduction edge, lined up on the electrostatic potential at the slab's middle atoms, less the slab's r²SCAN+rVV10 Fermi level. The range is the span of those atoms' line-ups. That span is between single sites of a thin, relaxed slab, and isn't the mean's error. In 173 test designs the innermost atoms alone moved the mean by at most about 0.25 eV.", "bulk_HSE06_and_r2SCAN_edges_seconds_on_16_CPUs": 137, "crystals": ["ZrO₂ is indexed in Pca21, with a = 5.271 Å, b = 5.061 Å, c = 5.084 Å, as DFT relaxed it. It started from the Materials Project's entry mp-556605, which PET-MAD relaxed first."], "structure_relaxed_by_PET_MAD": {"cell_angstrom": [[0.0, 10.169, 0.0], [-11.413, 0.0, 0.0], [0.0, 0.0, 30.946]], "elements": ["O", "O", "Zr", "Zr", "Zr", "Zr", "O", "O", "O", "O", "O", "O", "O", "O", "O", "O", "O", "O", "Zr", "Zr", "Zr", "Zr", "O", "O", "O", "O", "Zr", "Zr", "Zr", "Zr", "O", "O", "O", "O", "O", "O", "O", "O", "O", "O", "O", "O", "Zr", "Zr", "Zr", "Zr", "O", "O", "O", "O", "Zr", "Zr", "Zr", "Zr", "O", "O", "O", "O", "O", "O", "O", "O", "O", "O", "O", "O", "Zr", "Zr", "Zr", "Zr", "O", "O", "O", "O", "Zr", "Zr", "Zr", "Zr", "O", "O", "O", "O", "O", "O", "O", "O", "O", "O", "O", "O", "Zr", "Zr", "Zr", "Zr", "O", "O", "Sn", "Sn", "Sn", "Sn", "Sn", "Sn", "Sn", "Sn", "Sn", "Sn", "Sn", "Sn", "Sn", "Sn", "Sn", "Sn", "Sn", "Sn", "Sn", "Sn", "Sn", "Sn", "Sn", "Sn", "Sn", "Sn", "Sn", "Sn", "Sn", "Sn", "Sn", "Sn", "Sn", "Sn", "Sn", "Sn", "Sn", "Sn", "Sn", "Sn", "Sn", "Sn", "Sn", "Sn", "Sn", "Sn", "Sn", "Sn"], "positions_angstrom": [[-1.14, 0.905, 5.537], [-1.14, 5.989, 5.537], [-11.19, 2.089, 6.309], [-11.19, 7.173, 6.309], [-5.427, 0.148, 6.143], [-5.427, 5.232, 6.143], [-6.975, 1.186, 5.5], [-6.975, 6.27, 5.5], [-3.834, 1.357, 6.306], [-3.834, 6.442, 6.306], [-3.708, 3.948, 6.546], [-3.708, 9.032, 6.546], [-9.582, 0.937, 6.485], [-9.582, 6.022, 6.485], [-9.53, 3.463, 6.622], [-9.53, 8.547, 6.622], [-6.193, 3.498, 6.89], [-6.193, 8.583, 6.89], [-7.883, 2.297, 6.917], [-7.883, 7.381, 6.917], [-2.206, 0.11, 7.046], [-2.206, 5.194, 7.046], [-0.918, 3.475, 7.254], [-0.918, 8.559, 7.254], [-5.745, 0.954, 7.963], [-5.745, 6.038, 7.963], [-4.341, 2.63, 7.973], [-4.341, 7.714, 7.973], [-9.827, 10.003, 8.22], [-9.827, 4.919, 8.22], [-0.275, 0.998, 8.043], [-0.275, 6.083, 8.043], [-8.247, 1.211, 8.626], [-8.247, 6.296, 8.626], [-8.144, 3.771, 8.846], [-8.144, 8.855, 8.846], [-2.832, 1.285, 8.72], [-2.832, 6.37, 8.72], [-2.765, 3.809, 9.026], [-2.765, 8.893, 9.026], [-10.61, 3.28, 9.332], [-10.61, 8.365, 9.332], [-1.084, 2.549, 9.271], [-1.084, 7.633, 9.271], [-6.64, 0.007, 9.559], [-6.64, 5.091, 9.559], [-5.507, 3.253, 9.575], [-5.507, 8.337, 9.575], [-10.093, 0.748, 10.311], [-10.089, 5.848, 10.331], [-8.918, 2.498, 10.354], [-8.904, 7.582, 10.346], [-3.011, 0.043, 10.6], [-2.999, 5.136, 10.606], [-4.902, 0.759, 10.573], [-4.894, 5.844, 10.591], [-1.373, 1.298, 10.91], [-1.366, 6.393, 10.927], [-1.248, 3.854, 11.143], [-1.262, 8.929, 11.17], [-7.387, 1.215, 11.071], [-7.384, 6.288, 11.099], [-7.268, 3.742, 11.294], [-7.265, 8.825, 11.262], [-3.778, 3.56, 11.882], [-3.8, 8.623, 11.895], [-5.627, 2.446, 11.646], [-5.643, 7.514, 11.662], [-11.136, 0.027, 11.938], [-11.149, 5.141, 11.943], [-9.774, 3.491, 11.982], [-9.726, 8.544, 12.011], [-3.214, 0.94, 12.663], [-3.144, 6.003, 12.741], [-1.904, 2.63, 12.744], [-1.882, 7.736, 12.806], [-7.63, 9.991, 12.878], [-7.572, 4.863, 12.965], [-9.35, 0.959, 12.99], [-9.304, 5.985, 13.103], [-6.01, 0.993, 13.217], [-5.949, 6.052, 13.266], [-5.888, 3.542, 13.41], [-5.954, 8.642, 13.412], [-0.421, 1.367, 13.308], [-0.378, 6.472, 13.35], [-0.34, 3.858, 13.582], [-0.276, 8.934, 13.594], [-8.433, 3.562, 14.427], [-8.526, 8.928, 14.438], [-10.188, 2.618, 13.84], [-10.122, 7.684, 13.9], [-4.402, 9.852, 13.687], [-4.332, 4.731, 13.75], [-2.956, 3.292, 14.418], [-2.914, 8.597, 14.402], [-7.953, 12.96, 16.409], [-14.049, 12.757, 16.429], [-8.296, 9.498, 16.494], [-14.086, 8.823, 16.527], [-8.46, 16.318, 16.683], [-13.922, 15.931, 16.745], [-11.157, 11.611, 16.596], [-5.285, 11.28, 16.483], [-11.138, 8.254, 16.84], [-5.656, 7.985, 16.729], [-11.138, 14.848, 16.709], [-5.547, 15.025, 16.666], [-11.151, 14.349, 19.61], [-5.471, 14.439, 19.537], [-11.146, 11.062, 19.477], [-5.426, 11.037, 19.417], [-11.196, 7.473, 19.63], [-5.468, 7.699, 19.634], [-8.302, 13.315, 19.625], [-14.039, 13.331, 19.632], [-8.312, 9.984, 19.679], [-13.991, 9.959, 19.643], [-8.293, 16.765, 19.586], [-14.09, 16.734, 19.59], [-8.317, 12.618, 22.512], [-14.024, 12.618, 22.512], [-8.317, 9.228, 22.512], [-14.024, 9.228, 22.512], [-8.317, 16.007, 22.512], [-14.024, 16.007, 22.512], [-11.17, 11.77, 22.512], [-5.464, 11.77, 22.512], [-11.17, 8.381, 22.512], [-5.464, 8.381, 22.512], [-11.17, 15.16, 22.512], [-5.464, 15.16, 22.512], [-11.17, 14.313, 25.446], [-5.464, 14.313, 25.446], [-11.17, 10.923, 25.446], [-5.464, 10.923, 25.446], [-11.17, 7.534, 25.446], [-5.464, 7.534, 25.446], [-8.317, 13.465, 25.446], [-14.024, 13.465, 25.446], [-8.317, 10.076, 25.446], [-14.024, 10.076, 25.446], [-8.317, 16.855, 25.446], [-14.024, 16.855, 25.446]]}, "structure_relaxed_by_DFT": {"cell_angstrom": [[0.0, 10.169, 0.0], [-11.413, 0.0, 0.0], [0.0, 0.0, 30.946]], "elements": ["O", "O", "Zr", "Zr", "Zr", "Zr", "O", "O", "O", "O", "O", "O", "O", "O", "O", "O", "O", "O", "Zr", "Zr", "Zr", "Zr", "O", "O", "O", "O", "Zr", "Zr", "Zr", "Zr", "O", "O", "O", "O", "O", "O", "O", "O", "O", "O", "O", "O", "Zr", "Zr", "Zr", "Zr", "O", "O", "O", "O", "Zr", "Zr", "Zr", "Zr", "O", "O", "O", "O", "O", "O", "O", "O", "O", "O", "O", "O", "Zr", "Zr", "Zr", "Zr", "O", "O", "O", "O", "Zr", "Zr", "Zr", "Zr", "O", "O", "O", "O", "O", "O", "O", "O", "O", "O", "O", "O", "Zr", "Zr", "Zr", "Zr", "O", "O", "Sn", "Sn", "Sn", "Sn", "Sn", "Sn", "Sn", "Sn", "Sn", "Sn", "Sn", "Sn", "Sn", "Sn", "Sn", "Sn", "Sn", "Sn", "Sn", "Sn", "Sn", "Sn", "Sn", "Sn", "Sn", "Sn", "Sn", "Sn", "Sn", "Sn", "Sn", "Sn", "Sn", "Sn", "Sn", "Sn", "Sn", "Sn", "Sn", "Sn", "Sn", "Sn", "Sn", "Sn", "Sn", "Sn", "Sn", "Sn"], "positions_angstrom": [[-1.14, 0.905, 5.537], [-1.14, 5.989, 5.537], [-11.19, 2.089, 6.309], [-11.19, 7.173, 6.309], [-5.427, 0.148, 6.143], [-5.427, 5.232, 6.143], [-6.975, 1.186, 5.5], [-6.975, 6.27, 5.5], [-3.834, 1.357, 6.306], [-3.834, 6.442, 6.306], [-3.708, 3.948, 6.546], [-3.708, 9.032, 6.546], [-9.582, 0.937, 6.485], [-9.582, 6.022, 6.485], [-9.53, 3.463, 6.622], [-9.53, 8.547, 6.622], [-6.193, 3.498, 6.89], [-6.193, 8.583, 6.89], [-7.883, 2.297, 6.917], [-7.883, 7.381, 6.917], [-2.206, 0.11, 7.046], [-2.206, 5.194, 7.046], [-0.918, 3.475, 7.254], [-0.918, 8.559, 7.254], [-5.745, 0.954, 7.963], [-5.745, 6.038, 7.963], [-4.341, 2.63, 7.973], [-4.341, 7.714, 7.973], [-9.827, 10.003, 8.22], [-9.827, 4.919, 8.22], [-0.275, 0.998, 8.043], [-0.275, 6.083, 8.043], [-8.247, 1.211, 8.626], [-8.247, 6.296, 8.626], [-8.144, 3.771, 8.846], [-8.144, 8.855, 8.846], [-2.832, 1.285, 8.72], [-2.832, 6.37, 8.72], [-2.765, 3.809, 9.026], [-2.765, 8.893, 9.026], [-10.61, 3.28, 9.332], [-10.61, 8.365, 9.332], [-1.084, 2.549, 9.271], [-1.084, 7.633, 9.271], [-6.64, 0.007, 9.559], [-6.64, 5.091, 9.559], [-5.507, 3.253, 9.575], [-5.507, 8.337, 9.575], [-10.095, 0.743, 10.281], [-10.089, 5.841, 10.304], [-8.92, 2.492, 10.364], [-8.901, 7.576, 10.348], [-3.008, 0.048, 10.608], [-2.991, 5.144, 10.617], [-4.904, 0.756, 10.545], [-4.893, 5.843, 10.565], [-1.362, 1.296, 10.896], [-1.352, 6.393, 10.911], [-1.244, 3.856, 11.13], [-1.265, 8.932, 11.162], [-7.384, 1.222, 11.056], [-7.381, 6.296, 11.08], [-7.259, 3.749, 11.287], [-7.255, 8.834, 11.251], [-3.775, 3.574, 11.871], [-3.805, 8.633, 11.888], [-5.624, 2.438, 11.648], [-5.648, 7.502, 11.666], [-11.138, 0.037, 11.936], [-11.145, 5.144, 11.942], [-9.759, 3.497, 11.978], [-9.7, 8.558, 11.998], [-3.242, 0.964, 12.622], [-3.159, 6.027, 12.706], [-1.911, 2.637, 12.747], [-1.885, 7.75, 12.814], [-7.641, 9.979, 12.878], [-7.581, 4.833, 12.976], [-9.36, 0.973, 12.939], [-9.305, 5.986, 13.063], [-6.008, 0.978, 13.186], [-5.948, 6.033, 13.234], [-5.882, 3.524, 13.4], [-5.961, 8.629, 13.402], [-0.428, 1.372, 13.3], [-0.375, 6.482, 13.337], [-0.329, 3.865, 13.555], [-0.258, 8.947, 13.562], [-8.426, 3.535, 14.398], [-8.545, 8.959, 14.424], [-10.191, 2.614, 13.844], [-10.11, 7.688, 13.879], [-4.406, 9.841, 13.663], [-4.325, 4.717, 13.735], [-2.939, 3.307, 14.398], [-2.877, 8.658, 14.384], [-7.859, 12.964, 16.428], [-14.022, 12.795, 16.499], [-8.29, 9.487, 16.532], [-14.068, 8.874, 16.572], [-8.416, 16.336, 16.7], [-13.841, 15.979, 16.676], [-11.261, 11.425, 16.546], [-5.226, 11.269, 16.433], [-11.148, 8.152, 16.781], [-5.629, 7.963, 16.648], [-11.065, 14.744, 16.634], [-5.548, 15.021, 16.62], [-11.135, 14.475, 19.512], [-5.504, 14.543, 19.459], [-11.165, 11.185, 19.431], [-5.451, 11.121, 19.339], [-11.228, 7.562, 19.563], [-5.399, 7.837, 19.528], [-8.314, 13.277, 19.557], [-14.042, 13.331, 19.585], [-8.352, 10.02, 19.64], [-13.976, 9.959, 19.572], [-8.262, 16.861, 19.546], [-14.079, 16.655, 19.516], [-8.317, 12.598, 22.458], [-14.024, 12.598, 22.458], [-8.317, 9.209, 22.458], [-14.024, 9.209, 22.458], [-8.317, 15.988, 22.458], [-14.024, 15.988, 22.458], [-11.171, 11.751, 22.458], [-5.464, 11.751, 22.458], [-11.171, 8.362, 22.458], [-5.464, 8.362, 22.458], [-11.171, 15.141, 22.458], [-5.464, 15.141, 22.458], [-11.171, 14.293, 25.391], [-5.464, 14.293, 25.391], [-11.171, 10.904, 25.391], [-5.464, 10.904, 25.391], [-11.171, 7.514, 25.391], [-5.464, 7.514, 25.391], [-8.318, 13.446, 25.391], [-14.024, 13.446, 25.391], [-8.318, 10.056, 25.391], [-14.024, 10.056, 25.391], [-8.318, 16.835, 25.391], [-14.024, 16.835, 25.391]]}, "run_times": ["search of a film's placings with PET-MAD (144 atoms): 164 s on 16 vCPUs (Intel Xeon).", "r²SCAN+rVV10 relaxation of a slab, 5 runs (48 to 144 atoms): 37 to 615 s each on 16 vCPUs (AMD EPYC, Intel Xeon).", "r²SCAN+rVV10 levels of a slab (144 atoms): 97 s on 16 vCPUs (AMD EPYC)."]}